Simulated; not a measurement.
{"formula": "Ba2SrMoO6", "space_group": "C2/m", "property": "refractive index and optical absorption", "method": {"name": "r²SCAN by independent particles, moved to HSE06's gap, without excitons, local fields, phonons or spin–orbit coupling", "program": "dft", "known_error": "In our tests on 54 crystals with direct gaps over 1.2 eV, it missed the refractive index measured below the gap by 3% on average, while Abbe numbers were about a quarter too high, and absorption near the edge was often only half the measured."}, "notes": ["The onsets share the error of HSE06's gap. In our tests on 25 oxides of early transition metals to which it gave 2 to 4 eV, HSE06 missed the measured gap, mostly an edge of absorption, by 0.4 eV on average, and was usually too wide.", "Coordinates of k are in the reciprocal axes of the conventional cell.", "The remaining notes are on the crystal's structure and ground state.", "The gap in r²SCAN is typically 20 to 30% too narrow, by our tests."], "structure": {"cell": {"a": 10.422, "b": 6.023, "c": 6.133, "beta": 124.99}, "sites": [["Ba", "4i", 0.2476, 0, 0.7404], ["Sr", "2a", 0, 0, 0], ["Mo", "2d", 0, 0.5, 0.5], ["O", "4i", 0.2818, 0, 0.209], ["O", "8j", 0.0407, 0.2747, 0.3238]], "relaxed_in": "r²SCAN", "starting_structure": "a calculated one from the Alexandria database"}, "values": {"refractive_index_at_long_wavelengths": 2.12, "electronic_permittivity": 4.47, "refractive_index_at_589_nm": 2.19, "refractive_index_at_589_nm_by_polarisation": {"along b": 2.18, "at 5° from a": 2.19, "nearly perpendicular to the ab plane": 2.2}, "birefringence_at_long_wavelengths": 0.017, "birefringence_at_589_nm": 0.02, "abbe_number": 19, "onset_of_direct_absorption_at_1_per_μm_eV": 3.98, "onset_above_band_gap_eV": 0.44, "onset_of_direct_absorption_at_10_per_μm_eV": 4.14, "direct_absorption_at_589_nm_per_μm": 0, "efficiency_of_an_ideal_solar_cell_0.5_μm_thick_by_direct_absorption_percent": 0.1}, "ground_state": {"method": "r²SCAN", "program": "dft", "energy_above_hull_meV_per_atom": 0, "magnetic_order": "none"}, "notes_on_the_results": {"notes": ["Every transition is moved up by 0.96 eV, which makes the least direct gap 3.66 eV, as in HSE06. The band gap in HSE06 is 3.53 eV, and without phonons nothing is absorbed between the two.", "The transition across r²SCAN's least direct gap, at the zone-boundary point k = (1, 0, 0), is forbidden or nearly so: its Kane energy 2|p|²/m is under 0.01 eV. The first transition at that point whose mean Kane energy is 1 eV or more lies 1.42 eV higher.", "Direct absorption that is under 1 per μm, but can still matter in a thick piece, begins at the least direct gap of 3.66 eV.", "The polarisations' onsets lie close together: their spread, from where one reaches 1 per μm to where all do, is 0.04 eV.", "Up to 11 eV, the mean ε₂, smoothed, has peaks of 8.6 at 5.1 eV and 6.8 at 8.5 eV."]}, "run_times": {"this_property": ["HSE06 single point with band energies (10 atoms, 4×4×4 k-mesh, bands at 1 k-point): 17 s on 16 vCPUs (AMD EPYC).", "r²SCAN single point with independent-particle optics, 2 runs (10 atoms, 5×5×5 k-mesh): 19 s (1 k-point for the optics, 37 empty bands) and 6.4 min (54 empty bands) on 4 vCPUs (AMD EPYC).", "Together these used 31 vCPU-minutes."]}}